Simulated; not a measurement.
{"step": "AlH3F* → AlH2F* + H*", "face": "RuAl(100)", "about": "Part of a network of reactions for the thermal atomic layer deposition of RuAl on itself. The slab was cut from the crystal at rev-vdW-DF2's lattice (a = 2.993 Å), and is 8.8 Å thick, with its lowest 57% of atoms held and Al outermost. In rev-vdW-DF2 it had the lowest surface energy of 8 endings of 5 low-index faces that aren't polar, each in its smallest cell, at chemical potentials midway between those of the film's equilibria with its two neighbouring solids. In rev-vdW-DF2's tests of this slab with Cl, CO and an adatom, a finer k-mesh than the energies' moved an energy of adsorption by up to 0.02 eV (0.9%), a wider cell (where the site was the same) by 0.02 eV (0.9%), and more held layers by 0.02 eV (1.2%), where the percentages are of those energies' mean size.", "method": "Plane-wave PAW DFT in our DFT code. rev-vdW-DF2 made the structures and vibrations, from starts that learned potentials proposed, and r²SCAN+rVV10, optB88-vdW and RPBE are single points on those structures. optB88-vdW is close kin to rev-vdW-DF2, so their agreement shows little, and RPBE has no dispersion, so it binds large fragments too weakly. A star marks what is adsorbed. Each fragment is alone in its cell on a clean face, where a film that grows is crowded and rough. Energies are electronic, with no zero-point energy unless they say so. The slab is Al48Ru36, with its lowest 48 atoms held, in a cell of 1.07 nm² by 25 Å, with a dipole correction. Its k-mesh is 2×2 shifted for structures and 3×3 for energies, which are extrapolated from a Gaussian smearing of 0.2 eV. Each energy had a search for lower electronic states. rev-vdW-DF2's also tested for a magnet, and the other methods have spin only where it found one. Wavenumbers are with the slab held still, so by the reduced mass the stretch of a bond to one of its atoms is too low, by up to about half where that atom is much the lighter. Reactants and products are each at their lowest found, and apart, from runs that aren't among those timed here. Atoms count as bonded within 1.22 times the sum of their covalent radii plus 0.1 Å, and hollows of different stacking aren't told apart.", "search": "The learned potential PET-MAD began 18 scans and 40 guesses with the bonds half made, and refined the lowest, which it also tried at 24 other places. Another learned potential climbed from 32 copies of the lowest tops. DFT tried 2 of the lowest paths, and a lower one may exist. Moves between sites and conformers are taken to be faster than the step. One calculator jumped between all these structures, which is the likely cause of any warning on its trajectory's energy.", "known_errors": ["Against 15 barriers of small molecules on Ru, Rh, Ir and NiAl, derived from measurements (three are those of functionals that match molecular beams, one of them RPBE), the mean absolute error was 0.41 eV (46% of the mean size) in rev-vdW-DF2, 0.50 (55%) in r²SCAN+rVV10, 0.35 (39%) in optB88-vdW and 0.16 (18%) in RPBE. On average rev-vdW-DF2 put the 7 from the gas 0.56 eV (77%) too low, the 5 splittings on the surface 0.29 eV (31%) too low and the 3 recombinations 0.28 eV (22%) too high. In rev-vdW-DF2, 29 differences between them of over 0.2 eV (0.87 on average) were 58% off, and 86% had the right sign. So rev-vdW-DF2 missed our pass mark (0.2 eV and 25%, with differences under 50% off and 85% right in sign). RPBE met it. Trends between faces are barely tested. No measured case had a halogen, a precursor or a large ligand, or was on Mo or a silicide.", "In all 26 whole reactions that were checked against tabulated enthalpies (of metal halides, carbonyls and RuO₄), all four methods put the way from the gaseous precursor to the film too far uphill, by a mean 1.6 to 1.9 eV a molecule (47% to 57% of the mean size). Their spread doesn't show this error, and how it's shared among the steps is unknown.", "A random 162 steps were searched again on PET-MAD alone, about three times as hard and from another seed. In rev-vdW-DF2 its top was over 0.1 eV lower (about 14% of a typical barrier) in 24, and that much higher in 11. Only 10 of the lower ones were converged saddles that lead to the products, and those were at most 0.5 eV lower.", "As a test of the program alone, VASP made r²SCAN+rVV10 single points on the same structures for 1099 steps of smaller fragments without spin. Its barriers differed from our DFT code's by a mean 0.004 eV (0.6% of their mean size), and by at most 0.03."], "outcome": "The top is a saddle that was converged on DFT's forces, with a negative curvature along its mode. DFT relaxations from its two sides gave the structures before and after it. Those could stop at 0.05 eV/Å, so either may be a shelf and no true minimum.", "top_above_the_reactants_eV": {"rev-vdW-DF2": 0.99, "r²SCAN+rVV10": 1.16, "optB88-vdW": 0.93, "RPBE": 0.93, "range": "0.23 eV, 23% of their mean size (0.23 eV without RPBE)"}, "reaction_energy_eV": {"rev-vdW-DF2": 0.61, "r²SCAN+rVV10": 0.79, "optB88-vdW": 0.54, "RPBE": 0.53, "range": "0.26 eV, 42% of their mean size (0.25 eV without RPBE)", "signs": "agree"}, "rates": {"about": "By transition-state theory, at kT/h over the highest in free energy of the top and the two sides, with no tunnelling, diffusion or count of equivalent paths. Where two fragments meet, a constant is per site, and is to be multiplied by both coverages. The adsorbate's atoms vibrate harmonically on a rigid slab, with imaginary modes and those under 50 cm⁻¹ raised to that, which understates the entropy of what is loosely bound.", "°C": [200, 300, 400], "forward": {"rev-vdW-DF2_zero_point_change_to_the_top_eV": -0.09, "rev-vdW-DF2_prefactor_over_the_top_at_300_°C_per_s": "2.9e+13", "log10_rate_constant_per_s": {"rev-vdW-DF2": [3.8, 5.6, 6.8], "r²SCAN+rVV10": [2.0, 4.1, 5.5], "optB88-vdW": [4.4, 6.1, 7.3], "RPBE": [4.5, 6.1, 7.3], "range": [2.5, 2.0, 1.8], "range_without_RPBE": [2.4, 2.0, 1.8]}}, "backward": {"rev-vdW-DF2_zero_point_change_to_the_top_eV": -0.04, "rev-vdW-DF2_prefactor_over_the_top_at_300_°C_per_s": "7.4e+12", "log10_rate_constant_per_s": {"rev-vdW-DF2": [9.3, 10.0, 10.4], "r²SCAN+rVV10": [9.4, 10.0, 10.5], "optB88-vdW": [9.1, 9.8, 10.3], "RPBE": [9.1, 9.8, 10.3], "range": [0.3, 0.2, 0.2], "range_without_RPBE": [0.3, 0.2, 0.2]}}}, "in_rev-vdW-DF2": {"apart": {"AlH3F*": "Al to 4 Al and 1 Ru; F to 1 Al; H to 1 Al (×3)", "AlH2F*": "Al to 4 Al and 1 Ru; F to 1 Al; H to 1 Al", "H*": "H to 1 Al"}, "along_the_path": {"before": {"eV_against_the_top_on_the_structures_mesh": -1.0, "parting_Al1–H4_Å": 1.74, "bonded": "Al to 4 Al and 1 Ru; F to 1 Al; H to 1 Al (×3)"}, "top": {"eV_against_the_top_on_the_structures_mesh": 0.0, "parting_Al1–H4_Å": 3.37, "bonded": "Al to 4 Al and 1 Ru; F to 1 Al; H to 1 Al (×2)"}, "after": {"eV_against_the_top_on_the_structures_mesh": -0.02, "parting_Al1–H4_Å": 3.61, "bonded": "Al to 4 Al and 1 Ru; F to 1 Al; H to 2 Al; H to 1 Al"}}, "at_the_top": {"bonds_to_the_slab_Å": {"Al1–Al(s)": [2.6, 2.71, 2.92, 3.0], "Al1–Ru(s)": [2.6], "F2–Al(s)": [1.86], "H4–Al(s)": [1.74], "H5–Al(s)": [1.77]}, "own_bonds_Å": {"Al1–F2": 1.85, "Al1–H3": 1.59, "Al1–H5": 1.76}, "bader_charge_e": -1.2, "bader_charges_e": {"Al1": 2.09, "F2": -0.96, "H3": -0.7, "H4": -0.78, "H5": -0.85}, "work_function_eV": {"clean": 3.36, "with_it": 4.12}, "d_band_centre_of_the_bonded_atoms_when_clean_eV": -1.24, "largest_move_of_a_slab_atom_Å": 0.42, "wavenumbers_cm-1": "266i 147 178 199 267 339 440 473 573 624 675 1256 1288 1305 1858", "structure_Å": "Al1 0.00 0.00 1.75; F2 0.21 -1.83 1.96; H3 -0.77 0.50 3.05; H4 -1.70 2.90 1.52; H5 1.70 0.41 1.92; Ru(s) -0.23 0.10 -0.84; Al(s) -0.77 2.32 0.17; Al(s) 2.01 0.50 0.18; Al(s) -2.42 -0.36 0.01; Al(s) 0.22 -2.16 0.13"}}, "run_times": ["a search for a fragment's poses with the learned potential PET-MAD (89 atoms): 183 s on 16 vCPUs (Intel Xeon).", "a search for a step's saddles with the learned potential PET-MAD (89 atoms): 1,130 s on 16 vCPUs (AMD EPYC).", "rev-vdW-DF2 search for a saddle and its ends in our DFT code, with the learned potential PET-MAD choosing the steps (89 atoms): 333 s on 16 vCPUs (AMD EPYC).", "rev-vdW-DF2 relaxation of a slab in our DFT code (84 atoms): 28 s on 16 vCPUs (AMD EPYC).", "rev-vdW-DF2 single point on a slab in our DFT code, with a search for lower electronic states, 3 runs (84 to 89 atoms): 19 to 686 s each on 16 vCPUs (AMD EPYC, Intel Xeon).", "r²SCAN+rVV10 single point on a slab in our DFT code, with a search for lower electronic states, 2 runs (84 to 89 atoms): 89 to 124 s each on 16 vCPUs (AMD EPYC).", "optB88-vdW single point on a slab in our DFT code, with a search for lower electronic states, 2 runs (84 to 89 atoms): 37 to 42 s each on 16 vCPUs (AMD EPYC).", "RPBE single point on a slab in our DFT code, with a search for lower electronic states, 2 runs (84 to 89 atoms): 21 to 33 s each on 16 vCPUs (AMD EPYC).", "searches for saddles and their ends with a learned potential, and not DFT (89 atoms): 14 s on one shared H100.", "rev-vdW-DF2 force constants of an adsorbate by finite differences in our DFT code (89 atoms): 312 s on 16 vCPUs (AMD EPYC)."]}